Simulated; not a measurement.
{"formula": "Bi2PdZrO6", "space_group": "C2", "property": "point defect", "of": {"defect": "Bi vacancy"}, "method": {"name": "HSE06 supercell at one k-point, with the atoms held where r²SCAN left them after a search in PBEsol, and corrected for its size", "program": "VASP 6.6.1, with our DFT code for the band gap and the permittivities, and pydefect 0.10.1 for the correction", "known_error": "This sort of defect wasn't checked systematically, but donors' levels deeper than 0.1 eV were 0.3 eV from measured ones on average, and anion vacancies' 0.5 eV; it binds localised holes less deeply than our study in r²SCAN, by up to 2 eV in the widest gaps."}, "notes": ["Charges from +1 to −3 were calculated, in a supercell of 60 atoms whose images lie 10.0 Å apart. There, at one mean-value k-point, away from Γ, VASP relaxed 38 defect structures with PBEsol, and then, with r²SCAN, the best at each charge that the defect held. A relaxation stops, often at its first step in the second functional, once it is predicted to gain under 4 meV more in the first or 8 meV in the second, and that gain is counted. One that runs out of steps may have up to 50 meV left. The size correction (after Kumagai and Oba) uses a static permittivity of 28 to 106 by axis.", "At a charge of −1 or above, the vacancy's holes can bond the anions around it in many ways. So further starting structures brought those anions together, or moved one towards the empty site. The most promising new structures, if any, were also relaxed in r²SCAN, and count where it finds them clearly lower. A still lower one isn't ruled out.", "Only the nearest neighbours are listed, so longer bonds may be left out.", "In such a compound of Bi and Pd, HSE06's gap may be too wide as well as too narrow, and the levels' depths err with it.", "The remaining notes are on the crystal's structure and ground state.", "In our tests on compounds of Rh, Ir, Pd, Pt or Au with oxygen or a halogen, the gap in r²SCAN was typically 30 to 50% narrower than HSE06's, which may itself be too wide."], "caution": "Some of these results are doubtful; see the notes after them.", "values": {"host_band_gap_eV": 2.62, "stable_charges": null, "transition_levels": [{"charges": "+1/-2", "above_valence_band_eV": null, "below_conduction_band_eV": null}, {"charges": "-2/-3", "above_valence_band_eV": null, "below_conduction_band_eV": null}]}, "structure": {"cell": {"a": 10.788, "b": 5.558, "c": 5.013, "beta": 109.64}, "sites": [["Bi", "4c", 0.2418, 0, 0.7317], ["Pd", "2a", 0, 0.9525, 0], ["Zr", "2b", 0, 0.4407, 0.5], ["O", "4c", 0.0864, 0.6979, 0.3004], ["O", "4c", 0.0894, 0.1953, 0.3003], ["O", "4c", 0.181, 0.3901, 0.813]], "relaxed_in": "r²SCAN", "starting_structure": "a calculated one from the Alexandria database"}, "ground_state": {"method": "r²SCAN", "program": "our DFT code", "energy_above_hull_meV_per_atom": 109, "magnetic_order": "none"}, "notes_on_the_results": {"notes": ["VASP then ran HSE06 on four of the defect's structures and on the perfect cell, with the atoms held. Those are the states that were stable in r²SCAN or might become so, and the hybrid hasn't tested any other charge. The valence-band top is the perfect cell's highest level, moved by r²SCAN's step from its k-point to the true top, and the gap of 2.6 eV is HSE06's by our DFT code. These values leave out spin–orbit coupling, which narrows the ground state's gap by 0.09 eV.", "The study in r²SCAN has these doubts. A hole traps itself beside it by 0.24 eV, and in the perfect crystal by perhaps 0.19 eV, so the defect hardly binds it, and the energy and levels at a charge of −2 aren't counted. Whether a charge more positive than −1 is stable isn't known, since that turns on an energy that this method can't give. The hybrid ran only on its structures, so a level beside a charge of −2 isn't settled here either.", "A carrier is widely spread in the hybrid. In so small a cell its exchange with itself and the size correction then make its level too deep, so that isn't settled. In our tests such acceptors came out 0.15 to 0.35 eV deeper than measured.", "As the Fermi level rises through the gap, the defect's charge seems to go from +1 to −2, then −3. (+1/−2) isn't settled: at a charge of 0, a further hole may well be held like the one before it, but this method can't show by how much. The charge of +1 may not be stable at all, since the state at a charge of −1 may lie lower. (−2/−3) isn't settled, and came out 0.15 eV above the valence-band top and 2.47 eV below the conduction-band bottom.", "Counting from the valence-band top, the study from r²SCAN's energies, in the same gap, has (0/−1) not settled; (−1/−2) not settled; (−2/−3) at 0.24 eV. That study's energy at a charge of −2 isn't plain r²SCAN's, whose self-interaction tends to spread a carrier. The trapped hole's energy is taken from its orbital, as calculated in the same structure without that carrier. Not all of that study's levels are settled.", "At a charge of −3, its 5 nearest O (at first 2.21 to 2.53 Å away) move by up to 0.8 Å outwards. At a charge of −2, with one unpaired electron and 63% of the atoms' spin on one Pd and one O, its 5 nearest O (at first 2.21 to 2.53 Å away) move by up to 0.8 Å outwards. At a charge of +1, one O atom nearby moves 1.7 Å, and then has 1 O at 1.51 Å, while one other O atom moves 0.9 Å, and 4 atoms have between them formed 2 O–O bonds of 1.48 to 1.51 Å.", "At a charge of −1, HSE06 leaves a force of 1.2 eV/Å, net of any in the perfect cell, on an atom of a localised state that misses being stable by 0.08 eV, so that state might gain up to some tenths of an eV by relaxing. At a charge of −2 a carrier has a wide orbital, which in so small a cell gains up to 0.15 eV too much by exchange with itself, so it may be bound that much less.", "These further numbers aren't settled. By HSE06's own states, at +1, −1, −2 and −3, (−1/−2) lies 0.02 eV inside the valence band, and (+1/−2) lies 0.06 eV above the valence-band top. The energy of so spread a hole depends on the cell. At its one k-point, the perfect crystal's highest filled level lies 0.15 eV below the valence-band top, and the hole gains up to 0.15 eV by exchange with itself."]}, "run_times": {"this_property": ["Our DFT code, r²SCAN single point (10 atoms, 72 k-points): 8 s on 4 vCPUs (Intel Xeon).", "Our DFT code, HSE06 single point with band energies (10 atoms, 135 k-points, bands at 6 k-points): 1.9 min on 16 vCPUs (AMD EPYC).", "Our DFT code, r²SCAN single point with band energies (10 atoms, 135 k-points, bands at 4 k-points): 17 s on 4 vCPUs (Intel Xeon).", "Our DFT code, r²SCAN DFPT Γ-point phonons, permittivity and Born charges with their ground state (10 atoms, 120 k-points, further k-points of its own for the field's response): 79 s on 16 vCPUs (AMD EPYC).", "Our DFT code, r²SCAN DFPT Γ-point phonons with their ground state (10 atoms, 480 k-points): 2.1 min on 16 vCPUs (Intel Xeon).", "pydefect, finite-size charge corrections, 52 runs: 2 to 4 s each on 4 vCPUs (AMD EPYC), summing to 2.5 min.", "Its runs, timed or not, include those on the perfect crystal, and the semilocal search for the defect's structures."]}}